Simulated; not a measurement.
{"step": "SiH* → H* + Si*", "face": "PtSi(011)", "about": "Part of a network of reactions for the thermal atomic layer deposition of PtSi on itself. The slab was cut from the crystal at rev-vdW-DF2's lattice (a = 5.657, b = 3.626, c = 5.967 Å), and is 8.2 Å thick, with its lowest 50% of atoms held and Si outermost. In rev-vdW-DF2 it had the lowest surface energy of 37 endings of 9 low-index faces that aren't polar, each in its smallest cell, at chemical potentials midway between those of the film's equilibria with its two neighbouring solids. In rev-vdW-DF2's tests of this slab with Cl, CO and an adatom, a finer k-mesh than the energies' moved an energy of adsorption by up to 0.02 eV (1.4%), and more held layers by 0.11 eV (9.7%), where the percentages are of those energies' mean size.", "method": "Plane-wave PAW DFT in our DFT code. rev-vdW-DF2 made the structures and vibrations, from starts that learned potentials proposed, and r²SCAN+rVV10, optB88-vdW and RPBE are single points on those structures. optB88-vdW is close kin to rev-vdW-DF2, so their agreement shows little, and RPBE has no dispersion, so it binds large fragments too weakly. A star marks what is adsorbed. Each fragment is alone in its cell on a clean face, where a film that grows is crowded and rough. Energies are electronic, with no zero-point energy unless they say so. The slab is Pt48Si48, with its lowest 48 atoms held, in a cell of 1.58 nm² by 25 Å, with a dipole correction. Its k-mesh is 2×2 shifted for structures and 2×2 shifted for energies, which are extrapolated from a Gaussian smearing of 0.2 eV. Each energy had a search for lower electronic states. rev-vdW-DF2's also tested for a magnet, and the other methods have spin only where it found one. Wavenumbers are with the slab held still, so by the reduced mass the stretch of a bond to one of its atoms is too low, by up to about half where that atom is much the lighter. Reactants and products are each at their lowest found, and apart, from runs that aren't among those timed here. Atoms count as bonded within 1.22 times the sum of their covalent radii plus 0.1 Å, and hollows of different stacking aren't told apart.", "search": "The learned potential PET-MAD began 18 scans and 40 guesses with the bonds half made, and refined the lowest, which it also tried at 24 other places. Another learned potential climbed from 32 copies of the lowest tops. DFT tried 4 of the lowest paths, and a lower one may exist. Moves between sites and conformers are taken to be faster than the step. One calculator jumped between all these structures, which is the likely cause of any warning on its trajectory's energy.", "known_errors": ["Against 15 barriers of small molecules on Ru, Rh, Ir and NiAl, derived from measurements (three are those of functionals that match molecular beams, one of them RPBE), the mean absolute error was 0.41 eV (46% of the mean size) in rev-vdW-DF2, 0.50 (55%) in r²SCAN+rVV10, 0.35 (39%) in optB88-vdW and 0.16 (18%) in RPBE. On average rev-vdW-DF2 put the 7 from the gas 0.56 eV (77%) too low, the 5 splittings on the surface 0.29 eV (31%) too low and the 3 recombinations 0.28 eV (22%) too high. In rev-vdW-DF2, 29 differences between them of over 0.2 eV (0.87 on average) were 58% off, and 86% had the right sign. So rev-vdW-DF2 missed our pass mark (0.2 eV and 25%, with differences under 50% off and 85% right in sign). RPBE met it. Trends between faces are barely tested. No measured case had a halogen, a precursor or a large ligand, or was on Mo or a silicide.", "A random 162 steps were searched again on PET-MAD alone, about three times as hard and from another seed. In rev-vdW-DF2 its top was over 0.1 eV lower (about 14% of a typical barrier) in 24, and that much higher in 11. Only 10 of the lower ones were converged saddles that lead to the products, and those were at most 0.5 eV lower.", "As a test of the program alone, VASP made r²SCAN+rVV10 single points on the same structures for 1099 steps of smaller fragments without spin. Its barriers differed from our DFT code's by a mean 0.004 eV (0.6% of their mean size), and by at most 0.03."], "outcome": "The top is a saddle that was converged on DFT's forces, with a negative curvature along its mode. DFT relaxations from its two sides gave the structures before and after it. Those could stop at 0.05 eV/Å, so either may be a shelf and no true minimum.", "top_above_the_reactants_eV": {"rev-vdW-DF2": 0.44, "r²SCAN+rVV10": 0.49, "optB88-vdW": 0.46, "RPBE": 0.46, "range": "0.05 eV, 11% of their mean size (0.05 eV without RPBE)"}, "reaction_energy_eV": {"rev-vdW-DF2": -0.32, "r²SCAN+rVV10": -0.53, "optB88-vdW": -0.29, "RPBE": -0.44, "range": "0.24 eV, 61% of their mean size (0.24 eV without RPBE)", "signs": "agree"}, "rates": {"about": "By transition-state theory, at kT/h over the highest in free energy of the top and the two sides, with no tunnelling, diffusion or count of equivalent paths. Where two fragments meet, a constant is per site, and is to be multiplied by both coverages. The adsorbate's atoms vibrate harmonically on a rigid slab, with imaginary modes and those under 50 cm⁻¹ raised to that, which understates the entropy of what is loosely bound.", "°C": [200, 300, 400], "forward": {"rev-vdW-DF2_zero_point_change_to_the_top_eV": -0.08, "rev-vdW-DF2_prefactor_over_the_top_at_300_°C_per_s": "9.4e+12", "log10_rate_constant_per_s": {"rev-vdW-DF2": [9.1, 9.8, 10.3], "r²SCAN+rVV10": [8.5, 9.4, 9.9], "optB88-vdW": [8.8, 9.6, 10.1], "RPBE": [8.8, 9.6, 10.1], "range": [0.6, 0.4, 0.4], "range_without_RPBE": [0.6, 0.4, 0.4]}}, "backward": {"rev-vdW-DF2_zero_point_change_to_the_top_eV": -0.08, "rev-vdW-DF2_prefactor_over_the_top_at_300_°C_per_s": "5.9e+12", "log10_rate_constant_per_s": {"rev-vdW-DF2": [5.5, 6.8, 7.7], "r²SCAN+rVV10": [2.7, 4.5, 5.8], "optB88-vdW": [5.5, 6.8, 7.7], "RPBE": [4.0, 5.5, 6.6], "range": [2.8, 2.3, 1.9], "range_without_RPBE": [2.8, 2.3, 1.9]}}}, "in_rev-vdW-DF2": {"apart": {"SiH*": "Si to 2 Pt and 1 Si", "H*": "H to 1 Si", "Si*": "Si to 1 Pt and 2 Si"}, "along_the_path": {"before": {"eV_against_the_top_on_the_structures_mesh": -0.44, "parting_Si1–H2_Å": 1.5, "bonded": "Si to 2 Pt and 1 Si"}, "top": {"eV_against_the_top_on_the_structures_mesh": 0.0, "parting_Si1–H2_Å": 1.93, "bonded": "Si to 2 Pt and 1 Si; H to 1 Si"}, "after": {"eV_against_the_top_on_the_structures_mesh": -0.69, "parting_Si1–H2_Å": 3.84, "bonded": "Si to 2 Pt and 1 Si; H to 1 Si"}}, "at_the_top": {"bonds_to_the_slab_Å": {"Si1–Si(s)": [2.44], "Si1–Pt(s)": [2.49, 2.62], "H2–Si(s)": [1.68]}, "bader_charge_e": 0.1, "bader_charges_e": {"Si1": 0.59, "H2": -0.5}, "work_function_eV": {"clean": 5.07, "with_it": 4.98}, "d_band_centre_of_the_bonded_atoms_when_clean_eV": -3.4, "largest_move_of_a_slab_atom_Å": 0.38, "wavenumbers_cm-1": "469i 177 221 281 673 1269", "structure_Å": "Si1 0.00 0.00 0.90; H2 -0.51 1.79 1.41; Pt(s) -0.28 0.86 -1.42; Pt(s) 1.76 -1.13 -0.69; Si(s) -2.23 -0.34 -0.02; Si(s) -0.97 2.74 0.11"}}, "run_times": ["a search for a fragment's poses with the learned potential PET-MAD (98 atoms): 146 s on 16 vCPUs (Intel Xeon).", "a search for a step's saddles with the learned potential PET-MAD (98 atoms): 442 s on 16 vCPUs (AMD EPYC).", "rev-vdW-DF2 search for a saddle and its ends in our DFT code, with the learned potential PET-MAD choosing the steps, 2 runs (98 atoms): 809 to 1,399 s each on 16 vCPUs (AMD EPYC, Intel Xeon).", "rev-vdW-DF2 relaxation of a slab in our DFT code (96 atoms): 43 s on 16 vCPUs (AMD EPYC).", "rev-vdW-DF2 single point on a slab in our DFT code, with a search for lower electronic states, 3 runs (96 to 98 atoms): 25 to 295 s each on 16 vCPUs (AMD EPYC).", "r²SCAN+rVV10 single point on a slab in our DFT code, with a search for lower electronic states, 2 runs (96 to 98 atoms): 137 to 172 s each on 16 vCPUs (AMD EPYC).", "optB88-vdW single point on a slab in our DFT code, with a search for lower electronic states, 2 runs (96 to 98 atoms): 42 to 48 s each on 16 vCPUs (AMD EPYC).", "RPBE single point on a slab in our DFT code, with a search for lower electronic states, 2 runs (96 to 98 atoms): 25 to 29 s each on 16 vCPUs (AMD EPYC).", "searches for saddles and their ends with a learned potential, and not DFT (98 atoms): 6 s on one shared H100.", "rev-vdW-DF2 force constants of an adsorbate by finite differences in our DFT code (98 atoms): 313 s on 16 vCPUs (AMD EPYC)."]}